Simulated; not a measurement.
{"formula": "Sr4GeN4", "space_group": "C2/c", "property": "elastic stiffness", "method": {"name": "r²SCAN, from the stresses under strains of about 1% with the atoms relaxed, at 0 K", "program": "dft", "known_error": "In our tests of r²SCAN on semiconductors and insulators without moments, the bulk modulus was typically 6% from the measured one (167 crystals), and the shear modulus 4%, mostly too high (57)."}, "notes": ["The constants are the independent ones, in Voigt's notation, with x along a and y in the plane of a and b.", "The remaining notes are on the crystal's structure and ground state.", "The gap in r²SCAN is typically 20 to 30% too narrow, by our tests."], "caution": "Some of these results are doubtful; see the notes after them.", "values": {"bulk_modulus_GPa": null, "shear_modulus_GPa": null, "young_modulus_GPa": null, "poisson_ratio": null, "elastically_stable": null, "elastic_constants_GPa": {"C11": 134, "C12": 39.6, "C13": 54.0, "C22": 134, "C23": 52.2, "C33": 136, "C44": 40.0, "C55": 44.2, "C66": -0.1, "C15": -15.8, "C25": 2.1, "C35": 16.8, "C46": -3.3}, "density_g_per_cm3": 4.87}, "structure": {"cell": {"a": 6.715, "b": 11.905, "c": 8.501, "beta": 105.75}, "sites": [["Sr", "8f", 0.1488, 0.1128, 0.4424], ["Sr", "8f", 0.2348, 0.3538, 0.1332], ["Ge", "4e", 0, 0.6247, 0.25], ["N", "8f", 0.0474, 0.27, 0.5921], ["N", "8f", 0.2461, 0.4602, 0.8397]], "relaxed_in": "r²SCAN", "starting_structure": "a calculated one from the Materials Project"}, "ground_state": {"method": "r²SCAN", "program": "dft", "energy_above_hull_meV_per_atom": 24, "magnetic_order": "none"}, "notes_on_the_results": {"notes": ["No moduli are given, since a strain in the proportions ε₄ = 0.1, ε₆ = 1 costs too little to tell whether the crystal is mechanically stable.", "The remaining notes are on the crystal's structure and ground state.", "The crystal lies 24 meV per atom above another structure of this formula, one from OQMD in space group P2_1/c."]}, "run_times": {"this_property": ["r²SCAN relaxation in a fixed cell for the elastic constants, 6 runs (18 atoms, 80 k-points): from 18 s (4 steps) to 54 s (6 steps) on 4 vCPUs, summing to 3.5 min.", "r²SCAN relaxation in a fixed cell for the elastic constants, 2 runs (18 atoms, 80 k-points, 4 steps): 15 s each on 16 vCPUs (AMD EPYC).", "r²SCAN relaxation in a fixed cell for the elastic constants (18 atoms, 80 k-points, 5 steps): 4 s on one H100 GPU.", "Together these used 22 vCPU-minutes and 4 s of an H100."]}}